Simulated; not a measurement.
{"formula": "LaAg3P2S8", "space_group": "C2/c", "property": "point defect", "of": {"defect": "N on S's site", "site": ["S", "8f", 0.1391, 0.2494, 0.3094]}, "method": {"name": "HSE06 supercell at one k-point, with the atoms held where r²SCAN left them after a search in PBEsol, and corrected for its size", "program": "VASP 6.6.1, with our DFT code for the band gap and the permittivities, and pydefect 0.10.1 for the correction"}, "notes": ["Only the nearest neighbours are listed, so longer bonds may be left out.", "The remaining notes are on the crystal's structure and ground state.", "r²SCAN puts Cu's and Ag's filled d levels too high, so such a compound's gap is typically 0.6 to 1.1 eV too narrow, and can close."], "caution": "Some of these results are doubtful; see the notes after them.", "values": {"host_band_gap_eV": 3.04, "stable_charges": [0, -1], "transition_levels": [{"charges": "0/-1", "above_valence_band_eV": 0.47, "below_conduction_band_eV": 2.57}]}, "structure": {"cell": {"a": 16.995, "b": 9.477, "c": 9.63, "beta": 123.26}, "sites": [["Ag", "4e", 0, 0.0688, 0.25], ["Ag", "8f", 0.1488, 0.1105, 0.7663], ["La", "4e", 0, 0.4631, 0.25], ["P", "8f", 0.1003, 0.2504, 0.0679], ["S", "8f", 0.0402, 0.3131, 0.5756], ["S", "8f", 0.1256, 0.0516, 0.0173], ["S", "8f", 0.1391, 0.2494, 0.3094], ["S", "8f", 0.172, 0.3988, 0.0269]], "relaxed_in": "r²SCAN", "starting_structure": "a guess, made by putting other elements into another crystal's structure, and relaxing or resizing it with learned potentials"}, "ground_state": {"method": "r²SCAN", "program": "our DFT code", "energy_above_hull_meV_per_atom": 12, "magnetic_order": "none"}, "notes_on_the_results": {"notes": ["Charges from +1 to −1 were calculated, in a supercell of 56 atoms whose images lie 9.5 Å apart. There, at one mean-value k-point, away from Γ, VASP relaxed ten defect structures with PBEsol, and then, with r²SCAN, the best at each charge that the defect held. A relaxation stops, often at its first step in the second functional, once it is predicted to gain under 4 meV more in the first or 8 meV in the second, and that gain is counted. One that runs out of steps may have up to 50 meV left. The size correction (after Kumagai and Oba) uses a static permittivity of 7.1 to 12.4 by axis. Of three sites it is on the one that is lowest at a charge of −1, by 0.11 and 0.43 eV in PBEsol. Its other charges were started only there, and on another site its levels may differ. Of the four sites that S has, only three were calculated.", "VASP then ran HSE06 on three of the defect's structures and on the perfect cell, with the atoms held. Those are the states that were stable in r²SCAN or might become so, and the hybrid hasn't tested any other charge. The valence-band top is the perfect cell's highest level, moved by r²SCAN's step from its k-point to the true top, and the gap of 3.0 eV is HSE06's by our DFT code.", "As the Fermi level rises through the gap, the defect's charge goes from 0 to −1. (0/−1) lies 0.47 eV above the valence-band top and 2.57 eV below the conduction-band bottom. No positive state was found to be stable in the gap.", "Counting from the valence-band top, the study from r²SCAN's energies, in the same gap, has (0/−1) at 0.73 eV.", "At a charge of −1, it has 1 P at 1.57 Å, 1 La at 2.30 Å and 1 Ag at 2.36 Å, where S had 1 P at 2.04 Å, 1 Ag at 2.71 Å and 1 La at 2.92 Å, and lies 0.6 Å off the site. At a charge of 0, with one unpaired electron and 52% of the atoms' spin on one N, one Ag and one S, it has 1 P at 1.59 Å, 1 Ag at 2.26 Å and 1 La at 2.36 Å, where S had 1 P at 2.04 Å, 1 Ag at 2.71 Å and 1 La at 2.92 Å, and lies 0.6 Å off the site.", "Much of the conduction-band bottom lies on La, whose 4f levels r²SCAN misplaces, so the defect's levels are less sure than usual.", "HSE06 often makes so wide a gap too narrow, by a few tenths of an eV or, in the widest, by over 2 eV, so levels may lie further from one edge or both than is given, and one just inside the true gap may be missed."], "on_the_method": {"known_error": "Only two deep acceptors' levels were checked, which were 0.06 and 0.13 eV deeper than measured."}}, "run_times": {"this_property": ["Our DFT code, r²SCAN single point (28 atoms, 16 k-points): 10 s on 4 vCPUs (AMD EPYC).", "Our DFT code, HSE06 single point with band energies (28 atoms, 16 k-points, bands at 4 k-points): 3.6 min on 32 vCPUs (Intel Xeon).", "Our DFT code, r²SCAN single point with band energies (28 atoms, 3×3×3 k-mesh, bands at 4 k-points): 15 s on 16 vCPUs (Intel Xeon).", "Our DFT code, r²SCAN DFPT Γ-point phonons, permittivity and Born charges with their ground state (28 atoms, 3×3×3 k-mesh, further k-points of its own for the field's response): 4.0 min on 16 vCPUs (Intel Xeon).", "pydefect, finite-size charge corrections, 17 runs: 2 to 3 s each on 4 vCPUs (AMD EPYC), summing to 41 s.", "Its runs, timed or not, include those on the perfect crystal, and the semilocal search for the defect's structures."]}}